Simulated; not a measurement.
{"formula": "Eu2BiS4", "space_group": "Pnma", "property": "magnetic ground state among collinear orders", "method": {"name": "r²SCAN", "program": "dft", "known_error": "On compounds whose moments are Eu's in our tests, it told rightly whether a magnet has a net moment or is an antiferromagnet in 40 of 65, gave a net moment to 25 of the 51 antiferromagnets, and gave moments to all 6 that have no magnetic order. Its competing phases and elements may have used any of our builds. Put on one zero, their energies agreed within 0.13 meV per atom in nine of ten, but about one magnetic run in fifty ended in another state."}, "notes": ["The moments are spins alone, and a site's is that within a sphere whose radius is about 0.4 of its atom's shortest bond.", "A label such as Eu1 counts that element's sites, in the structure's order.", "The values with spin–orbit coupling rest on a further run, with no atom moved and the spins started along c. All the others leave it out.", "The polarisation is averaged over about 0.1 eV.", "r²SCAN can make the volume of a compound of divalent Eu 5% too small.", "r²SCAN can choose the wrong magnetic order in a metal."], "caution": "Some of these results are doubtful; see the notes after them.", "structure": {"cell": {"a": 11.64, "b": 4.043, "c": 14.549}, "sites": [["Eu", "4c", 0.1105, 0.25, 0.0983], ["Eu", "4c", 0.2704, 0.25, 0.3474], ["Bi", "4c", 0.0628, 0.25, 0.6073], ["S", "4c", 0.0197, 0.25, 0.2911], ["S", "4c", 0.06, 0.25, 0.9064], ["S", "4c", 0.2588, 0.25, 0.6997], ["S", "4c", 0.3268, 0.25, 0.9829]], "relaxed_in": "r²SCAN", "starting_structure": "a calculated one from the Materials Project"}, "values": {"magnetic_order": "ferromagnetic", "kind_of_order_is_decided_in_this_method": true, "net_moment_μB_per_formula_unit": 13.0, "magnetisation_T": 0.88, "site_moments_μB": {"Eu1": 6.48, "Eu2": 6.57, "S1": -0.05, "S2": -0.11, "S3": -0.06, "S4": -0.07}, "spin_polarisation_at_fermi_level_percent": 100, "whole_band_gap_of_the_insulating_spin_eV": 2.1, "with_spin_orbit": {"sizes_of_spin_moments_μB": {"Eu": 6.5}, "net_spin_moment_μB_per_formula_unit": 12.95}, "without_it_on_the_same_k_points": {"sizes_of_spin_moments_μB": {"Eu": 6.52}, "net_spin_moment_μB_per_formula_unit": 13.0}, "list_of_orders": [{"order": "parallel spins", "energy_meV_per_magnetic_atom": 0}, {"order": "spins opposed in none of the Eu1–Eu2 pairs at 4.04 Å, all at 4.08 Å, none of the Eu1–Eu1 pairs at 4.35 Å, none of the Eu1–Eu2 pairs at 5.71 Å, all at 5.74 Å and all of the Eu2–Eu2 pairs at 6.47 Å", "energy_meV_per_magnetic_atom": 6.9}, {"order": "spins opposed in none of the Eu1–Eu2 pairs at 4.04 Å, none at 4.08 Å, all of the Eu1–Eu1 pairs at 4.35 Å, none of the Eu1–Eu2 pairs at 5.71 Å, none at 5.74 Å and none of the Eu2–Eu2 pairs at 6.47 Å", "energy_meV_per_magnetic_atom": 10.8}]}, "ground_state": {"method": "r²SCAN", "program": "dft", "energy_above_hull_meV_per_atom": 0}, "notes_on_the_results": {"notes": ["By their coarse meshes of k-points, the list's energies can be several meV off.", "The pairs that S bridges at over 140° are Eu–S–Eu at 5.71 to 6.47 Å (153 to 162°).", "This is the lowest state found from 12 collinear starts. The list's distances and energies, per Eu, are from rougher runs with fewer k-points, on the structure relaxed from parallel spins. With the full k-points, and relaxed only where that promised a gain, the best other state lies 6.8 meV per Eu higher. The list leaves out further states, from +11.5 up.", "The ground state's Fermi level lies about 0.2 eV below a gap of about 1.2 eV, with 4 holes between them for every 28 atoms. It is a half-metal, with its gap in the minority spin. r²SCAN puts europium's filled 4f states too high, which often closes a gap, and then makes its magnetic order and spin polarisation unreliable. In that functional the crystal's electrons nearly fill whole bands, so the real one may well be a semiconductor."]}}